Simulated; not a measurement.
{"formula": "LaAg2Sb2", "space_group": "Cmcm", "property": "plasma frequency and Fermi velocity", "method": {"name": "r²SCAN+rVV10", "program": "The DFT code and BoltzTraP2 26.3.1", "known_error": "In our tests on 28 metals, its plasma frequencies missed the measured ones by 13% in the median and were mostly too high, most of all in the magnets Fe and FeSn, at 1.7 and 2.6 times the measured."}, "notes": ["BoltzTraP2 interpolated the bands from 396 irreducible k-points. The sums over the Fermi surface are at 300 K, without spin–orbit coupling. The plasma frequency is Drude's, unscreened. All electrons are taken to have one mean free path λ, which isn't calculated. Correlations that make electrons heavier are left out."], "values": {"plasma_frequency_eV": 4.12, "rms_fermi_velocity_1e5_m_per_s": 7.3, "resistivity_times_mean_free_path_1e-16_ohm_m2": 23.5, "lowest_plasma_frequency_eV": 2.12, "highest_plasma_frequency_eV": 5.09, "resistivity_times_mean_free_path_along_best_axis_1e-16_ohm_m2": 16.4, "resistivity_times_mean_free_path_along_worst_axis_1e-16_ohm_m2": 58.9}, "structure": {"cell": {"a": 4.439, "b": 25.061, "c": 4.412}, "sites": [["La", "4c", 0, 0.1485, 0.25], ["Ag", "4c", 0, 0.5358, 0.25], ["Ag", "4c", 0, 0.9636, 0.25], ["Sb", "4c", 0, 0.3924, 0.25], ["Sb", "4c", 0, 0.7502, 0.25]], "relaxed_in": "r²SCAN+rVV10", "starting_structure": "a calculated one from the Alexandria database"}, "ground_state": {"method": "r²SCAN+rVV10", "program": "dft", "energy_above_hull_meV_per_atom": 39, "magnetic_order": "none"}, "notes_on_the_results": {"notes": ["The plasma frequency is 5.09 eV along c, 4.53 along a and 2.12 along b, with a root mean square of 4.12. On their own k-mesh, these sums have 0.30 states per eV and atom at the Fermi level.", "The resistivity times λ is 16.4 × 10⁻¹⁶ Ω m² along c, 20.2 along a and 58.9 along b, with a harmonic mean of 23.5."]}, "run_times": {"this_property": ["r²SCAN+rVV10 single point with band energies, 5 runs (10 atoms, 243 k-points): from 11 s (bands at 70 k-points) to 24 s (bands at 320 k-points) on 16 vCPUs (AMD EPYC), summing to 96 s.", "BoltzTraP2, band interpolation and Boltzmann transport, 3 runs (10 atoms, 6 bands): from 5 s (70 irreducible k-points) to 6 s (396 irreducible k-points) on 4 vCPUs (Intel Xeon), summing to 16 s.", "Together these used 27 vCPU-minutes."]}}